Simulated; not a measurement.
{"formula": "Ba2Ag4Ga3Ge", "space_group": "P-4m2", "property": "Bader charges", "method": {"name": "r²SCAN, with Bader's analysis of the density", "program": "our DFT code", "known_error": "In our tests on over 100 crystals, our DFT code's and VASP's mean charges of an element differed by 0.01 e in the median, and by about 0.3 e at most, in perchlorates, where our DFT code's match a calculation with all the electrons."}, "notes": ["A Bader charge is not an oxidation state: in a salt it's usually smaller, and in an alloy it also counts how the atoms share the space.", "Our own script averages the atoms' charges, and gives any maximum of the density on a bond between two like atoms of a non-metal or metalloid to those atoms.", "Electrons between the atoms, as in an electride, count as an atom's unless the density has a maximum there."], "values": {"mean_charges_e": {"Ba": 1.28, "Ag": -0.52, "Ga": -0.03, "Ge": -0.39}, "mean_basin_volumes_Å3": {"Ba": 26.6, "Ag": 23.9, "Ga": 20.8, "Ge": 23.4}}, "structure": {"cell": {"a": 4.722, "c": 10.532}, "sites": [["Ba", "2g", 0, 0.5, 0.2565], ["Ag", "1a", 0, 0, 0], ["Ag", "1b", 0.5, 0.5, 0], ["Ag", "2g", 0, 0.5, 0.6283], ["Ga", "1c", 0.5, 0.5, 0.5], ["Ga", "2g", 0, 0.5, 0.8847], ["Ge", "1d", 0, 0, 0.5]], "relaxed_in": "r²SCAN", "starting_structure": "a calculated one from the Alexandria database"}, "ground_state": {"method": "r²SCAN", "program": "our DFT code", "energy_above_hull_meV_per_atom": 91, "magnetic_order": "none"}, "run_times": {"this_property": ["Our DFT code, r²SCAN single point with Bader charges (10 atoms, 384 k-points): 48 s on 4 vCPUs (AMD EPYC)."]}}